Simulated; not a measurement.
{"property": "capture of carriers at a defect's level", "host": "β-Ga₂O₃", "formula": "Ga2O3", "space_group": "C2/m", "defect": "a vacancy of Ga", "symbol": "v_Ga", "level": "(+1/0)", "lies_on": "site 1 of Ga's 2 kinds (4 O at a mean 1.84 Å in the crystal)", "series": ["Capture at the levels of v_Ga in β-Ga₂O₃", "Capture at the (+1/0) level of v_Ga in β-Ga₂O₃, alone and with a neighbouring defect", "Capture at the (+1/0) level of defects on a site of Ga in β-Ga₂O₃", "Capture at the (+1/0) level of a vacancy on a cation's site, in several hosts"], "method": "Every value is calculated by DFT, and not measured, in our plane-wave PAW DFT code. Each is under its method's name: the screened hybrid HSE06; DD-r²SCAN, which is r²SCAN with a share of 1/ε∞ = 0.265 of unscreened exact exchange; the middle-range hybrid HISS; or plain r²SCAN, whose gap is too narrow. The cell has 170 sites, on r²SCAN's lattice, with one mean-value k-point and smooth cutoffs centred on 510 eV (HSE06 and HISS) and 540 eV (DD-r²SCAN and r²SCAN). Each charge's start came from a search of many sites, shapes and spins in r²SCAN and HSE06, on an earlier build. HSE06 relaxed those starts. To find two states that a downhill path joins, one charge's structure is then given the other charge and relaxed. Each method relaxed both states at those spins, and followed each along the line through the minima, with closed shells kept unpolarised. Lower electronic states were searched for at both minima's structures, and not at the other points. The points take a looser SCF tolerance than the default, which moved a test's energy by under 0.2 meV. Where the carrier leaves its orbital on the defect, the difference of the two curves is extended as a straight line. Levels have Kumagai and Oba's correction (Phys. Rev. B 89, 195205), and count from that method's own band edges. The ions beyond the cell are added, as a second vibration that a point charge displaces, to the relaxation energies, Huang–Rhys factors, light, barriers and cross-sections. Cross-sections follow Alkauskas, Yan and Van de Walle (Phys. Rev. B 90, 075202), on each method's anharmonic curves. All take HSE06's electron–phonon coupling with the bands within 26 meV of the edge, uncorrected for the cell's charge, and a point charge's Sommerfeld factor at HSE06's harmonic mean mass. That analysis is by our own code. There is no spin–orbit coupling, dispersion term, vibrational entropy or narrowing of the gap by vibrations.", "lab_check": {"result": "This kind missed most of the marks that were set before it was compared with measurements. Only its levels passed. The figures are HSE06's, mostly for Si, Ge and GaN, and no gate oxide or silicon nitride was checked.", "levels": "Passed in HSE06 and DD-r²SCAN, and missed in the other two. 55 of 57 were found, and missed by 0.13 eV on average (10% of the gap), and by up to 0.67. DD-r²SCAN's missed by 0.13, HISS's by 0.18 and r²SCAN's by 0.28. Differences within a host missed by 0.14 eV, which is 90% of their mean size, though those over 0.2 eV had the right sign in 93% of pairs. The only three in oxides (Ga₂O₃ and ZnO) were all about 0.4 eV too shallow (34 to 71% of their depth). HSE06's gaps of GaN and AlN are 8% too narrow, and the other hybrids' 5 to 16% too wide. Oxides' gaps may be further off.", "relaxation_energies": "Missed. 20 were too large by 0.17 eV on average (53% of the measured mean), as an offset and not a factor, and the other hybrids' were larger still. In GaN about 0.07 eV of that comes from how the measured ones are defined. Changes within a host were good to 28%, and those over 0.1 eV had the right sign in 96% of pairs. Ten phonon energies were 37% too low, largely as they leave out the ions beyond the cell.", "light": "Missed. All 16 energies were too low, by 0.45 eV on average (17%; DD-r²SCAN's missed by 12% and HISS's by 11%) and by up to 1.3 in ZnO, though changes over 0.2 eV within a host all had the right sign. Ten widths in GaN were within 11% on average, but their order was unreliable.", "cross_sections": "Missed badly. 30 of 44 got a value. The 16 that release under three times their relaxation energy were off by a median factor of 10, and by up to 10⁵. The other 14 were off by a median factor of about 6,000, and by up to 10¹⁰ or more, nearly all too low, as were all 7 at attractive centres.", "barriers": "Missed. The cross-sections' own had a value for only 11, which missed by 0.02 eV on average, or as much as their size. Of the 16 classical barriers on the curves, 8 were under 0.1 eV, and the rest were 0.12 to 2.3 eV. So a high barrier or a small cross-section here doesn't show that the real capture is slow."}, "known_error": "A random sample, of 69 levels of 25 defects, was repeated in HSE06 in a cell about twice as large, at one k-point. In gaps over 2 eV the levels moved by 0.3% of the gap on average, the relaxation energies by 1.5% of their mean and the barriers by 5% of theirs. In narrower gaps those were 1.3%, 7% and 27%, the last mostly in a few cases. Cross-sections typically moved under twofold, but at worst by over 10⁵ (in Ge). By the later, fuller set of those repeats, about one in nine distances between the minima, and one in seven Huang–Rhys factors, moved by 10% or more. Searching 26 crossings in all coordinates changed their barriers by about 20% of their mean, and lowered 5 by over 0.1 eV. In a small cell, VASP's HSE06 repeated 172 sums of the two relaxation energies to 0.3% of their mean in the wider gaps, and to 0.5% in the narrower. In one more it ended in another electronic state, and was 55% higher. A barrier that rests on an extended curve is rough. Searching 61 defects again, with three times the random moves, found a lower state at 7 of their 183 stable charges (4%).", "definitions": "Q is the mass-weighted distance along the straight line from the higher charge's minimum (x = 0) to the lower's (x = 1). A charge's relaxation energy is its energy at the other's structure above its own minimum. Its phonon energy is from the cell's curvature along Q about that minimum, and its Huang–Rhys factor counts the phonons in its relaxation. A barrier on the curves is the least classical energy at which the two states meet, with the carrier at its band's edge. Tunnelling or a crossing off the line can make a real activation energy far lower, and a repulsive centre's field adds to it. Marcus's is (released − λ)²/4λ, for the mean relaxation energy λ, where the two are within twofold. A capture is inverted if it releases more than the final charge's relaxation energy. Light's energies are vertical ones, between the level and that band's edge. They're given where they lie in the gap and both charges keep the carrier on the defect, and don't show that it glows. A width is at half height, for a Gaussian. It takes one vibration along the line for all those in the cell, and so is narrower than they would give wherever soft and stiff ones both take part. A cross-section is for direct capture by many phonons alone, into one final structure, and is the coefficient over √(3kT/m), with the density-of-states mass. It leaves out capture through excited or hydrogen-like states, other vibrations, Auger capture and light, so a real one can be far larger. The carrier is taken to be in its band, though many oxides trap holes by themselves. A host's atom between the sites, with an empty site beside it, has sometimes just swung aside by about 1 Å, with its bonds whole. A small v is a vacancy.", "notes_with_values_in_HSE06_unless_they_name_another_method": ["In this host HSE06 traps a hole with no defect, about 0.24 eV from its band's edge. So a defect binds one only by as much as its level is deeper than that.", "Some of these results are doubtful; see the notes after them."], "band_gap_eV": {"HSE06": 4.21, "DD-r²SCAN": 5.54, "HISS": 5.39, "r²SCAN": 3.02}, "level_above_valence_band_eV": {"HSE06": 1.7, "DD-r²SCAN": 2.55, "HISS": 2.38, "r²SCAN": 0.85}, "distance_between_the_minima_u½Å": {"HSE06": 3.17, "DD-r²SCAN": 3.29, "HISS": 3.4, "r²SCAN": 2.96}, "longest_move_of_an_atom_Å": {"HSE06": 0.29, "DD-r²SCAN": 0.31, "HISS": 0.32, "r²SCAN": 0.27}, "part_of_each_relaxation_energy_from_ions_beyond_the_cell_eV": 0.3, "states": [{"charge": 1, "net_spin_μB": 2, "structure_in_HSE06": "One Ga lies between the sites, with 6 O at 1.88 to 2.41 Å. A 4-fold site of Ga is empty, 1.95 Å from the Ga. A 4-fold site of Ga is empty, 1.68 Å from the Ga. The two empty sites are 3.61 Å apart. Of the host's other atoms, these have drawn together: O–O from 2.95 to 1.30 Å. Of the host's other atoms, these have drawn apart: O–Ga from 1.94 to 2.92 Å and O–Ga from 1.94 to 2.90 Å.", "relaxation_is_a_rough_one_from_an_extended_curve_in": "r²SCAN", "relaxation_energy_eV": {"HSE06": 1.31, "DD-r²SCAN": 1.42, "HISS": 1.48, "r²SCAN": 1.01}, "phonon_energy_meV": {"HSE06": 30, "DD-r²SCAN": 31, "HISS": 31, "r²SCAN": 29}, "Huang_Rhys_factor": {"HSE06": 37.0, "DD-r²SCAN": 40.0, "HISS": 42.0, "r²SCAN": 28.0}}, {"charge": 0, "net_spin_μB": 1, "structure_in_HSE06": "One Ga lies between the sites, with 6 O at 1.87 to 2.42 Å. A 4-fold site of Ga is empty, 1.98 Å from the Ga. A 4-fold site of Ga is empty, 1.64 Å from the Ga. The two empty sites are 3.61 Å apart. Of the host's other atoms, these have drawn together: O–O from 2.95 to 1.30 Å. Of the host's other atoms, these have drawn apart: O–Ga from 1.94 to 2.96 Å and O–Ga from 1.94 to 2.86 Å.", "relaxation_energy_eV": {"HSE06": 1.37, "DD-r²SCAN": 1.45, "HISS": 1.51, "r²SCAN": 0.99}, "phonon_energy_meV": {"HSE06": 32, "DD-r²SCAN": 32, "HISS": 32, "r²SCAN": 32}, "Huang_Rhys_factor": {"HSE06": 37.0, "DD-r²SCAN": 40.0, "HISS": 42.0, "r²SCAN": 26.0}}], "electron_capture": {"reaction": "v_Ga(+1) + e⁻ → v_Ga(0)", "centre": "attractive", "energy_released_eV": {"HSE06": 2.51, "DD-r²SCAN": 3.0, "HISS": 3.01, "r²SCAN": 2.18}, "barrier_rests_on_an_extended_curve_in": "HSE06, DD-r²SCAN, HISS and r²SCAN", "barrier_on_the_curves_eV": {"HSE06": 0.28, "DD-r²SCAN": 0.54, "HISS": 0.5, "r²SCAN": 0.7}, "Marcus's_barrier_eV": {"HSE06": 0.25, "DD-r²SCAN": 0.42, "HISS": 0.39, "r²SCAN": 0.35}, "emitted_light_eV": {"HSE06": 1.14, "DD-r²SCAN": 1.55, "HISS": 1.51, "r²SCAN": 1.18}, "its_width_at_0_K_eV": {"HSE06": 0.54, "DD-r²SCAN": 0.55, "HISS": 0.55, "r²SCAN": 0.44}, "absorbed_light_that_frees_the_carrier_eV": {"HSE06": 3.82, "DD-r²SCAN": 4.42, "HISS": 4.49}, "doubts_on_the_cross_section": "An attractive centre often captures much faster through its hydrogen-like states.", "direct_multiphonon_cross_section_at_300_K_cm²": {"HSE06": 4.2e-18, "DD-r²SCAN": 2e-20, "HISS": 4.8e-20, "r²SCAN": 3.6e-20}, "its_range_among_the_hybrids_in_decades": 2.3, "in_HSE06": {"coupling_eV_per_u½Å": 0.0066, "coupling_taken_at": "v_Ga(0)", "Sommerfeld_factor_at_300_K": 7.7, "coefficient_at_300_K_cm³_per_s": 9.5e-11, "cross_section_cm²": {"150 K": 1.7e-18, "450 K": 1.1e-17}, "its_activation_energy_near_300_K_eV": 0.06}}, "hole_capture": {"reaction": "v_Ga(0) + h⁺ → v_Ga(+1)", "centre": "neutral", "energy_released_eV": {"HSE06": 1.7, "DD-r²SCAN": 2.55, "HISS": 2.38, "r²SCAN": 0.85}, "barrier_rests_on_an_extended_curve_in": "HSE06, DD-r²SCAN and r²SCAN", "barrier_on_the_curves_eV": {"HSE06": 0.04, "DD-r²SCAN": 0.27, "r²SCAN": 0.01}, "Marcus's_barrier_eV": {"HSE06": 0.02, "DD-r²SCAN": 0.21, "HISS": 0.13, "r²SCAN": 0.01}, "emitted_light_eV": {"HSE06": 0.39, "DD-r²SCAN": 1.12, "HISS": 0.9}, "its_width_at_0_K_eV": {"DD-r²SCAN": 0.55, "HISS": 0.56}, "absorbed_light_that_frees_the_carrier_eV": {"HSE06": 3.07, "DD-r²SCAN": 3.99, "HISS": 3.88, "r²SCAN": 1.84}, "direct_multiphonon_cross_section_at_300_K_cm²": {"HSE06": 6.2e-16, "DD-r²SCAN": 2.2e-18, "HISS": 2.7e-17, "r²SCAN": 1.1e-15}, "its_range_among_the_hybrids_in_decades": 2.4, "in_HSE06": {"coupling_eV_per_u½Å": 0.006, "coupling_taken_at": "v_Ga(+1)", "Sommerfeld_factor_at_300_K": 1.0, "coefficient_at_300_K_cm³_per_s": 3.7e-09, "cross_section_cm²": {"150 K": 6.9e-16, "450 K": 5.8e-16}, "its_activation_energy_near_300_K_eV": 0.0}}, "agreement_between_methods": {"the_level_lies": {"in the gap's lower half": "HSE06, DD-r²SCAN, HISS and r²SCAN"}, "the_lower_barrier_on_the_curves_is": {"the hole's": "HSE06, DD-r²SCAN, HISS and r²SCAN"}, "the_electron's_capture_is": {"inverted": "HSE06, DD-r²SCAN, HISS and r²SCAN"}, "the_hole's_capture_is": {"inverted": "HSE06, DD-r²SCAN and HISS", "not inverted": "r²SCAN"}, "range_of_λ_among_the_hybrids_as_percent_of_its_mean": 11}, "atoms_in_HSE06": {"orbital_that_takes_the_carrier": "By Löwdin's projections at x = 0.5 and one k-point, which can make like atoms differ, it has 84% on O4 (mostly p), and 1% on the half of the atoms that is furthest from the defect.", "bonds_and_near_distances_that_change_most_Å_from_+1_to_0": ["O9–Ga2 2.118 → 2.540", "Ga2–O4 1.972 → 1.799", "O4–Ga3 1.990 → 1.827", "Ga3–O11 2.027 → 2.157", "O4–O3 2.940 → 3.043", "Ga5–O10 2.129 → 2.027", "O9–Ga4 2.075 → 1.997", "O3–O6 2.977 → 3.036", "O4–O7 3.397 → 3.347"], "shortest_distances_between_a_vacancy's_neighbours_Å": ["O–O 1.30 → 1.30 (2.95 in the perfect crystal)", "O–O 2.69 → 2.70 (2.96 in the perfect crystal)", "O–O 2.78 → 2.77 (3.04 in the perfect crystal)", "O–O 2.81 → 2.79 (2.95 in the perfect crystal)", "O–O 2.83 → 2.84 (2.96 in the perfect crystal)", "O–O 2.95 → 2.95 (2.96 in the perfect crystal)"], "columns": "atom | place at x = 0, in Å from the defect's middle | move to x = 1, in Å | moments at x = 0 and 1, in μB | Bader charges likewise", "nearest_atoms": ["Ga1 | 0.00 0.11 0.10 | 0.01 0.00 0.04 | 0.00 0.00 | 2.04 2.04", "O1 | -0.31 -1.23 -1.88 | 0.03 -0.01 0.03 | 0.38 0.37 | -0.46 -0.47", "O2 | -0.78 -0.59 -2.90 | 0.02 0.00 0.04 | 0.55 0.56 | -0.30 -0.29", "O3 | -0.37 1.43 1.38 | -0.02 0.04 -0.02 | 0.01 0.00 | -1.33 -1.33", "O4 | 1.18 -0.06 3.39 | 0.06 -0.09 -0.03 | 0.88 0.00 | -0.72 -1.31", "O5 | 0.35 1.40 -1.28 | 0.00 0.00 0.01 | 0.00 0.00 | -1.32 -1.32", "O6 | -0.33 -1.53 1.01 | -0.01 -0.02 -0.04 | 0.01 0.00 | -1.33 -1.33", "O7 | 1.96 -0.15 0.09 | 0.01 0.00 0.01 | 0.00 0.00 | -1.34 -1.34", "O8 | -2.02 0.01 -0.21 | -0.01 0.00 0.00 | 0.01 0.00 | -1.35 -1.35", "Ga2 | 0.77 1.48 4.56 | 0.08 -0.17 -0.23 | 0.01 0.00 | 2.04 2.00", "Ga3 | 0.78 -1.62 4.55 | 0.05 0.06 -0.11 | 0.01 0.00 | 2.04 2.02", "O9 | 0.68 3.01 6.02 | 0.02 0.13 0.07 | 0.00 0.00 | -1.35 -1.34", "O10 | 2.69 -1.57 5.17 | 0.04 -0.06 0.07 | 0.02 0.00 | -1.34 -1.35", "O11 | 0.65 -3.10 5.93 | 0.00 -0.02 -0.01 | 0.00 0.00 | -1.34 -1.34", "Ga4 | 0.80 4.51 4.58 | 0.00 -0.03 0.02 | 0.00 0.00 | 2.05 2.05", "Ga5 | 2.54 -3.13 6.62 | -0.01 0.01 -0.01 | 0.00 0.00 | 2.05 2.05"]}, "curves_in_HSE06": {"columns": "x | Q in u½Å | the cell's energy in eV above its own minimum, of v_Ga(+1) | of v_Ga(0). Brackets mark a point that the curve leaves out, as one charge's electrons are changing their state there or before it, and a dash one that wasn't obtained.", "points": ["-1.23 | -3.90 | 2.685 | –", "-0.98 | -3.11 | 1.468 | –", "-0.70 | -2.21 | 0.648 | –", "-0.37 | -1.16 | 0.160 | (1.710)", "0.00 | 0.00 | 0.000 | 1.073", "0.25 | 0.79 | 0.066 | 0.619", "0.50 | 1.59 | 0.259 | 0.284", "0.75 | 2.38 | 0.576 | 0.073", "1.00 | 3.17 | 1.012 | 0.000", "1.35 | 4.27 | (1.733) | 0.157", "1.67 | 5.30 | (2.302) | 0.620", "1.99 | 6.31 | – | 1.421", "2.31 | 7.33 | – | 2.622"]}, "repeats": {"HSE06_in_80_sites_at_one_k_point": {"note": "An atom ended 0.3 Å from its start.", "level_above_valence_band_eV": 1.59, "distance_u½Å": 2.48, "relaxation_energies_eV": [1.26, 1.34], "barriers_eV": {"hole": 0.02}, "sum_of_that_cell's_own_two_relaxation_energies_at_those_structures_eV": {"HSE06 in our DFT code": 1.842, "HSE06 in VASP 6.6.1, at 600 eV": 1.839, "the RPA on HSE06's orbitals, in our DFT code, for which one k-point is rough, above all in a narrow gap": 1.881}}, "HSE06_in_340_sites_at_one_k_point": {"level_above_valence_band_eV": 1.81, "distance_u½Å": 2.57, "relaxation_energies_eV": [1.27, 1.32], "barriers_eV": {"hole": 0.07}, "cross_sections_at_300_K_cm²": {"electron": 9.9e-18, "hole": 2.2e-16}}}, "host_crystal": {"primitive_cell_Å": ["0.0000 3.0398 0.0000", "-1.3888 0.0000 5.6410", "6.1283 -1.5199 0.0022"], "supercell_matrix": [[-2, -2, -1], [-4, 1, 0], [1, -1, -2]], "nearest_image_Å": 12.6, "means_over_directions_in_r²SCAN": {"optical_permittivity": 3.78, "static_permittivity": 11.0, "mean_longitudinal_optical_phonon_meV": 80}, "masses_of_one_band_and_valley_in_HSE06": {"electron": {"density_of_states": 0.27, "harmonic_mean": 0.27}, "hole": {"density_of_states": 3.7, "harmonic_mean": 3.6}}}, "notes_on_the_results": {"notes_with_values_in_HSE06_unless_they_name_another_method": ["The search for starts, in HSE06 or r²SCAN, met a state a little under its own lowest v_Ga(+1), at this charge or another, in which the host had rearranged further or another defect had formed. That state wasn't taken as a start.", "In r²SCAN the search's lowest v_Ga(0) had a net spin of 3 μB, but that method's values here are at HSE06's spin."]}, "run_times": ["HSE06 relaxation and search for lower electronic states in our DFT code, 3 runs (169 atoms): 25 to 39 s each on one H200.", "HSE06 in our DFT code: both charges' relaxations, the points of both curves, and the searches for lower electronic states, 3 runs (79 to 339 atoms): 112 to 914 s each on one H200.", "HSE06 relaxation of the perfect supercell, and band edges in the primitive cell, in our DFT code, 3 runs (80 to 340 atoms): 13 to 27 s each on one H200.", "HSE06 electron–phonon couplings with the band edges in our DFT code, 2 runs (169 to 339 atoms): 192 to 1,064 s each on one H200.", "DD-r²SCAN in our DFT code: both charges' relaxations, the points of both curves, and the searches for lower electronic states (169 atoms): 341 s on one H200.", "DD-r²SCAN relaxation of the perfect supercell, and band edges in the primitive cell, in our DFT code (170 atoms): 17 s on one H200.", "HISS in our DFT code: both charges' relaxations, the points of both curves, and the searches for lower electronic states (169 atoms): 300 s on one H200.", "HISS relaxation of the perfect supercell, and band edges in the primitive cell, in our DFT code (170 atoms): 51 s on one H200.", "r²SCAN in our DFT code: both charges' relaxations, the points of both curves, and the searches for lower electronic states (169 atoms): 828 s on 32 vCPUs (AMD EPYC).", "r²SCAN relaxation of the perfect supercell, and band edges in the primitive cell, in our DFT code (170 atoms): 20 s on 32 vCPUs (AMD EPYC).", "two points in the RPA on HSE06's orbitals in our DFT code, in the small cell, 2 runs (79 atoms): 173 to 183 s each on one H200."]}